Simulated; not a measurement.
{"material": "amorphous SiO₂/largely crystalline HfO₂ with an oxide layer of 50% Ce and 50% Dy", "family": "dipole layers between amorphous silica and largely crystalline hafnia", "design": {"dopant": "Ce", "codopant": "Dy", "share": 50}, "added_cations_1e14_per_cm2": {"Ce": 3.63, "Dy": 3.63}, "method": "Learned potentials made this structure. NEP89 quenched the two films, and PET-MAD relaxed them, and then, with every mass set to 25 u, melted the middle of the stack at 5000 K, held it at 3200 K for 4.5 ps, cooled it to 1400 K in 9 ps and then to 100 K, and relaxed it. r²SCAN in our DFT code at 500 eV (PAW, Γ point, dipole correction) then relaxed it for up to 12 steps, towards 0.12 eV/Å. Atoms tagged 0 stayed where the potentials put them, and those tagged 2 moved as one body. The undoped stacks' and crystalline oxides' values were calculated beforehand in our DFT code, with the same PAW files. A threshold shift is the vacuum step of a blank, which is the same stack with a layer of HfO₂, less this stack's. The learned potential is poor for open 4f shells, so it melted Y in place of Dy, and only the DFT relaxation tells the two apart. There Dy is trivalent, with its 4f electrons held in the core, so their levels are left out of the gap.", "check_against_measurements": "This method missed its check: for six elements, differences between mean shifts were 0.32 V off, where 0.25 was allowed and predicting no change gives 0.44. That supports a large change's direction, and not its size. The other quantities are unchecked. No measured shift was compared for Ce. Measured with Dy alone, in other stacks: about −0.25 V from a 1 nm cap, of which an unknown share reached the interface (Van Elshocht et al., Journal of Vacuum Science and Technology B 27, 209, 2009).", "limits": "There is no silicon channel, gate metal or fixed charge, and the layer was put at the interface by hand. The potentials have no explicit long-range electrostatics. PET-MAD's energies favour large dipoles more than r²SCAN's do, so it probably exaggerates differences between layers. The slab's free faces can set its gap. The melt's height is fixed by an assumed volume for each oxide, which the added thickness mostly repeats.", "note": "This is one small glass. Its step scatters from glass to glass by 0.6 to 1.2 V, depending on the layer, so only the mean of many is a prediction. A state's shares are as our DFT code divides it among the atoms, and another division would give other shares.", "caution": "Some of these results are doubtful; see the notes after them.", "zero_of_the_shifts": "The blank only adds HfO₂ to HfO₂, which should shift nothing, yet its vacuum step lies 0.26 ± 0.05 V from that of the stack with no layer, for an unknown cause. So the zero of these shifts is unsure by about that much, and those from the blank were mostly more negative than the measured ones.", "threshold_shift_of_all_cells_V": {"mean": -0.493, "standard_error": 0.064, "cells": 121, "mean_from_the_stack_with_no_layer": -0.224}, "left_out_of_the_mean_because": "the gap was under 0.2 eV", "r2SCAN": {"vacuum_step_hafnia_less_silica_eV": -1.825, "slab_gap_eV": 0.026, "highest_filled_state_shares": {"O": 0.96, "Si": 0.04, "Hf": 0.0, "Dy": 0.0, "Ce": 0.0}, "lowest_empty_state_shares": {"O": 0.03, "Si": 0.0, "Hf": 0.0, "Dy": 0.0, "Ce": 0.97}, "threshold_shift_V": 0.185, "largest_force_left_eV_per_angstrom": 0.08, "dopants": {"Ce": {"effective_coordination_number": 5.11, "oxygen_bond_angstrom": 2.271, "share_of_its_oxygens_on_Si": 0.47, "share_of_its_oxygens_on_Hf": 0.63}, "Dy": {"effective_coordination_number": 5.42, "oxygen_bond_angstrom": 2.284, "share_of_its_oxygens_on_Si": 0.33, "share_of_its_oxygens_on_Hf": 0.67}}, "Si_O_Si_bridges": 40, "oxygens_on_one_Si": 16, "O_O_bonds": 0}, "structure_from_the_learned_potentials": {"cell_angstrom": [10.5, 10.5, 29.0], "elements": "O O Si O Si O Si O O O O Si O Si O O Si O O O O O O Si O O O O Si O O O Si Si Si O O Si O O Si O Si O O Si Si O O Si O Si Si O Si Si O O O O O O O O O O O Si O O Si Si O O Hf Hf O O O Hf Hf O O O O Hf Hf O Hf O Hf Hf O O O O O O O Hf Hf O O O O O O O O O Hf Hf O O O Hf Hf O O Hf O Hf O O O O Hf O Hf Hf O Hf Hf O O O O O Hf O Hf O O O O Dy Dy O O O O O O Dy O Ce O O O O Ce Dy Ce O Ce O", "tags": "0000110011101101010100000011000010000101101100111010111101000110010010101112212211121221222121112122111121111221121212222122211122211222121212211111111111111111111111", "positions_angstrom": [[2.664, 7.051, 7.262], [5.564, 3.476, 7.733], [6.219, 0.589, 6.763], [2.446, 10.055, 8.673], [4.794, 10.468, 14.951], [6.85, 10.495, 12.252], [6.163, 3.412, 6.232], [1.375, 8.033, 5.229], [4.401, 9.962, 13.412], [6.688, 6.81, 9.892], [4.53, 6.662, 14.69], [8.824, 4.387, 7.05], [4.785, 6.178, 11.788], [5.486, 5.553, 15.412], [7.292, 1.156, 7.875], [1.06, 6.022, 11.213], [5.41, 6.345, 5.739], [4.027, 7.139, 9.581], [6.736, 7.254, 5.43], [10.429, 0.025, 9.567], [0.376, 8.959, 7.48], [8.032, 5.595, 7.73], [9.531, 3.603, 8.291], [0.558, 3.048, 8.313], [3.46, 4.846, 8.311], [6.916, 9.828, 6.028], [8.145, 0.707, 15.981], [6.67, 4.599, 14.772], [0.179, 8.973, 5.882], [4.008, 6.889, 5.045], [3.392, 2.081, 8.333], [5.607, 4.732, 5.415], [2.483, 9.888, 17.214], [7.649, 8.38, 6.22], [3.836, 6.4, 8.189], [9.908, 4.815, 5.91], [5.872, 1.86, 5.766], [10.408, 1.304, 10.547], [5.21, 6.528, 7.338], [1.142, 8.222, 9.866], [4.849, 2.497, 11.482], [7.77, 8.082, 7.831], [5.279, 7.176, 10.647], [9.306, 6.922, 9.822], [9.162, 8.438, 5.583], [3.307, 0.58, 7.711], [7.974, 6.832, 8.847], [0.719, 0.888, 11.876], [1.523, 3.065, 16.485], [0.934, 4.253, 5.804], [5.092, 1.738, 18.394], [4.21, 3.451, 8.597], [7.64, 1.498, 12.044], [1.629, 8.225, 14.634], [0.951, 9.471, 8.875], [5.244, 10.108, 11.979], [0.987, 2.714, 5.183], [4.453, 3.456, 10.219], [1.383, 4.032, 7.334], [1.86, 5.415, 5.171], [4.829, 0.07, 7.459], [0.712, 2.61, 9.893], [8.838, 1.569, 10.981], [2.594, 0.757, 6.256], [7.766, 3.491, 6.251], [6.458, 2.571, 11.751], [0.278, 0.039, 5.375], [2.464, 6.873, 5.642], [5.278, 8.735, 11.184], [0.528, 1.597, 7.564], [0.148, 7.275, 10.763], [1.073, 1.298, 6.034], [6.037, 9.614, 15.48], [2.306, 8.252, 17.377], [8.804, 5.18, 19.855], [2.5, 8.702, 23.534], [1.03, 8.705, 22.141], [2.824, 10.448, 18.724], [9.0, 8.713, 21.934], [2.502, 1.7, 23.534], [8.862, 8.795, 19.652], [10.167, 10.431, 20.317], [10.273, 3.517, 20.271], [1.354, 10.453, 23.955], [10.104, 2.043, 18.073], [2.501, 5.198, 23.532], [10.418, 3.451, 22.419], [2.449, 7.105, 19.907], [7.755, 5.203, 23.518], [3.799, 6.95, 23.904], [5.164, 6.952, 22.429], [3.779, 1.619, 19.809], [3.798, 10.451, 23.909], [0.447, 6.552, 16.355], [1.734, 1.406, 14.335], [6.395, 6.463, 16.432], [9.001, 1.702, 21.936], [7.818, 0.205, 19.373], [1.033, 5.2, 22.136], [5.162, 10.452, 22.431], [3.538, 5.223, 19.774], [7.558, 5.196, 18.197], [8.813, 7.841, 15.371], [10.223, 6.919, 20.243], [3.746, 8.706, 21.948], [5.007, 5.228, 18.46], [8.179, 1.632, 13.56], [4.863, 3.449, 20.325], [7.728, 3.295, 19.896], [6.276, 8.703, 22.135], [5.165, 3.451, 22.428], [0.925, 3.585, 18.342], [2.474, 3.197, 19.551], [6.278, 1.7, 22.142], [5.245, 1.55, 14.863], [10.42, 6.952, 22.417], [6.299, 7.018, 18.506], [9.051, 6.955, 23.887], [6.608, 10.45, 23.953], [7.753, 8.703, 23.52], [9.004, 5.204, 21.933], [0.098, 8.56, 16.007], [1.354, 3.452, 23.955], [9.05, 10.455, 23.897], [3.75, 1.699, 21.948], [4.774, 10.403, 20.393], [3.795, 8.686, 19.786], [3.597, 10.358, 16.077], [7.756, 1.701, 23.524], [10.416, 10.455, 22.421], [3.798, 3.448, 23.904], [7.257, 2.613, 15.187], [9.144, 1.641, 19.808], [6.278, 5.203, 22.134], [6.609, 3.456, 23.95], [1.357, 6.949, 23.95], [4.952, 6.978, 20.267], [9.049, 3.454, 23.89], [0.924, 6.904, 18.568], [3.75, 5.198, 21.948], [6.184, 3.542, 18.652], [1.032, 1.703, 22.139], [6.61, 6.954, 23.948], [7.714, 6.985, 20.011], [2.214, 5.322, 18.138], [6.517, 10.481, 17.631], [7.973, 9.731, 14.401], [4.57, 0.891, 11.243], [1.036, 10.372, 16.699], [10.111, 5.205, 18.271], [2.262, 4.889, 13.996], [9.052, 3.581, 15.531], [10.142, 10.025, 14.516], [2.922, 5.135, 11.874], [3.904, 3.14, 12.62], [3.062, 2.842, 14.824], [7.578, 8.544, 18.05], [10.178, 8.466, 18.104], [6.932, 2.655, 17.079], [10.34, 8.284, 12.049], [8.645, 5.647, 16.157], [10.39, 1.585, 15.806], [1.209, 9.704, 13.012], [4.306, 4.509, 15.914], [2.597, 6.314, 15.527], [5.016, 8.632, 18.243]]}, "structure_after_r2SCAN": {"cell_angstrom": [10.5, 10.5, 29.0], "elements": "O O Si O Si O Si O O O O Si O Si O O Si O O O O O O Si O O O O Si O O O Si Si Si O O Si O O Si O Si O O Si Si O O Si O Si Si O Si Si O O O O O O O O O O O Si O O Si Si O O Hf Hf O O O Hf Hf O O O O Hf Hf O Hf O Hf Hf O O O O O O O Hf Hf O O O O O O O O O Hf Hf O O O Hf Hf O O Hf O Hf O O O O Hf O Hf Hf O Hf Hf O O O O O Hf O Hf O O O O Dy Dy O O O O O O Dy O Ce O O O O Ce Dy Ce O Ce O", "tags": "0000110011101101010100000011000010000101101100111010111101000110010010101112212211121221222121112122111121111221121212222122211122211222121212211111111111111111111111", "positions_angstrom": [[2.664, 7.051, 7.262], [5.564, 3.476, 7.733], [6.219, 0.589, 6.763], [2.446, 10.055, 8.673], [5.295, 10.416, 14.84], [7.085, 10.38, 11.972], [6.163, 3.412, 6.232], [1.375, 8.033, 5.229], [4.75, 9.988, 13.338], [6.704, 6.723, 9.873], [5.2, 6.593, 14.484], [8.824, 4.387, 7.05], [4.742, 6.018, 11.679], [6.058, 5.419, 15.232], [7.292, 1.156, 7.875], [1.078, 5.998, 11.216], [5.41, 6.345, 5.739], [4.035, 7.162, 9.561], [6.736, 7.254, 5.43], [10.512, 0.003, 9.602], [0.376, 8.959, 7.48], [8.032, 5.595, 7.73], [9.531, 3.603, 8.291], [0.558, 3.048, 8.313], [3.46, 4.846, 8.311], [6.916, 9.828, 6.028], [8.657, 0.548, 15.798], [7.179, 4.414, 14.578], [0.179, 8.973, 5.882], [4.008, 6.889, 5.045], [3.392, 2.081, 8.333], [5.607, 4.732, 5.415], [3.045, 9.733, 17.101], [7.649, 8.38, 6.22], [3.836, 6.4, 8.189], [9.908, 4.815, 5.91], [5.872, 1.86, 5.766], [10.525, 1.318, 10.524], [5.21, 6.528, 7.338], [1.178, 8.187, 9.862], [4.995, 2.37, 11.379], [7.77, 8.082, 7.831], [5.294, 7.074, 10.615], [9.32, 6.941, 9.834], [9.162, 8.438, 5.583], [3.307, 0.58, 7.711], [7.993, 6.826, 8.843], [0.795, 0.95, 11.888], [2.058, 2.902, 16.358], [0.934, 4.253, 5.804], [5.784, 1.53, 18.272], [4.21, 3.451, 8.597], [7.8, 1.402, 11.876], [2.127, 8.169, 14.393], [0.977, 9.434, 8.872], [5.475, 10.032, 11.854], [0.987, 2.714, 5.183], [4.52, 3.403, 10.197], [1.383, 4.032, 7.334], [1.86, 5.415, 5.171], [4.829, 0.07, 7.459], [0.825, 2.631, 9.873], [8.952, 1.647, 10.801], [2.594, 0.757, 6.256], [7.766, 3.491, 6.251], [6.589, 2.474, 11.691], [0.278, 0.039, 5.375], [2.464, 6.873, 5.642], [5.341, 8.599, 11.202], [0.528, 1.597, 7.564], [0.172, 7.268, 10.784], [1.073, 1.298, 6.034], [6.558, 9.524, 15.247], [2.888, 8.09, 17.151], [9.474, 5.011, 19.713], [3.181, 8.5, 23.392], [1.711, 8.503, 21.998], [3.442, 10.236, 18.616], [9.682, 8.511, 21.791], [3.183, 1.498, 23.391], [9.498, 8.621, 19.501], [10.814, 10.233, 20.169], [10.949, 3.333, 20.126], [2.036, 10.251, 23.812], [10.692, 1.872, 17.937], [3.182, 4.996, 23.389], [11.099, 3.249, 22.276], [3.121, 6.947, 19.712], [8.436, 5.002, 23.376], [4.48, 6.749, 23.761], [5.845, 6.751, 22.286], [4.457, 1.413, 19.671], [4.479, 10.249, 23.766], [1.082, 6.414, 16.168], [2.226, 1.246, 14.222], [6.994, 6.246, 16.292], [9.682, 1.501, 21.794], [8.47, 0.02, 19.19], [1.714, 4.999, 21.993], [5.843, 10.25, 22.288], [4.188, 5.021, 19.629], [8.194, 5.036, 18.087], [9.376, 7.709, 15.229], [10.912, 6.692, 20.097], [4.428, 8.504, 21.805], [5.63, 5.019, 18.309], [8.447, 1.401, 13.354], [5.519, 3.249, 20.188], [8.401, 3.112, 19.764], [6.958, 8.502, 21.992], [5.846, 3.25, 22.285], [1.55, 3.399, 18.242], [3.138, 2.959, 19.385], [6.96, 1.499, 21.999], [5.717, 1.503, 14.791], [11.101, 6.751, 22.274], [6.94, 6.825, 18.371], [9.733, 6.754, 23.744], [7.289, 10.248, 23.81], [8.435, 8.502, 23.377], [9.686, 5.002, 21.79], [0.649, 8.415, 15.861], [2.035, 3.251, 23.812], [9.731, 10.253, 23.754], [4.432, 1.497, 21.805], [5.465, 10.201, 20.242], [4.472, 8.499, 19.652], [4.155, 10.254, 16.005], [8.437, 1.499, 23.381], [11.097, 10.253, 22.278], [4.48, 3.246, 23.761], [7.772, 2.453, 15.02], [9.777, 1.44, 19.672], [6.96, 5.002, 21.991], [7.29, 3.254, 23.806], [2.038, 6.748, 23.807], [5.626, 6.786, 20.122], [9.73, 3.252, 23.747], [1.573, 6.714, 18.401], [4.432, 4.996, 21.805], [6.846, 3.363, 18.537], [1.714, 1.502, 21.996], [7.291, 6.752, 23.805], [8.382, 6.81, 19.875], [2.824, 5.101, 18.06], [7.126, 10.264, 17.456], [8.501, 9.546, 14.181], [4.745, 0.77, 11.073], [1.591, 10.216, 16.606], [10.74, 5.02, 18.088], [2.652, 4.831, 13.868], [9.602, 3.392, 15.297], [10.642, 9.943, 14.446], [2.934, 4.913, 11.704], [4.04, 2.939, 12.533], [3.518, 2.755, 14.732], [8.194, 8.358, 17.907], [10.785, 8.256, 17.957], [7.534, 2.573, 16.91], [10.408, 8.306, 12.062], [9.255, 5.452, 16.008], [10.906, 1.428, 15.716], [1.546, 9.711, 12.842], [4.78, 4.481, 15.712], [3.209, 6.346, 15.241], [5.634, 8.421, 18.068]]}, "notes_on_the_results": {"known_limit": "Where our DFT code holds a lanthanide's 4f shell in the core, it uses pslibrary's PAW files with an added f projector. That projector was set by agreement with VASP, so a repeat in VASP isn't wholly independent. "}, "run_times": ["melt and quench of 2 cells with the learned potential PET-MAD, 64 runs (166 atoms): 2,069 to 6,482 s each on 4 vCPUs (AMD EPYC, Intel Xeon).", "r²SCAN relaxation in our DFT code, 128 runs (166 atoms): 449 to 12,205 s each on 16 vCPUs (AMD EPYC, Intel Xeon).", "HSE06 single point in our DFT code, 3 runs (166 atoms): 586 to 864 s each on 16 vCPUs (AMD EPYC, Intel Xeon)."]}